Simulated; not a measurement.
{"formula": "RhZn3", "space_group": "I4/mmm", "property": "plasma frequency and Fermi velocity", "method": {"name": "r²SCAN", "program": "The DFT code and BoltzTraP2 26.3.1", "known_error": "In our tests on 28 metals, its plasma frequencies missed the measured ones by 13% in the median and were mostly too high, most of all in the magnets Fe and FeSn, at 1.7 and 2.6 times the measured."}, "notes": ["BoltzTraP2 interpolated the bands from 330 irreducible k-points. The sums over the Fermi surface are at 300 K, without spin–orbit coupling. The plasma frequency is Drude's, unscreened. All electrons are taken to have one mean free path λ, which isn't calculated. Correlations that make electrons heavier are left out."], "values": {"plasma_frequency_eV": 5.74, "rms_fermi_velocity_1e5_m_per_s": 7.49, "resistivity_times_mean_free_path_1e-16_ohm_m2": 11.4, "lowest_plasma_frequency_eV": 5.64, "highest_plasma_frequency_eV": 5.93, "resistivity_times_mean_free_path_along_best_axis_1e-16_ohm_m2": 10.3, "resistivity_times_mean_free_path_along_worst_axis_1e-16_ohm_m2": 12.0}, "structure": {"cell": {"a": 3.662, "c": 8.036}, "sites": [["Rh", "2a", 0, 0, 0], ["Zn", "2b", 0, 0, 0.5], ["Zn", "4d", 0, 0.5, 0.25]], "relaxed_in": "r²SCAN", "starting_structure": "a calculated one from the Materials Project"}, "ground_state": {"method": "r²SCAN", "program": "dft", "energy_above_hull_meV_per_atom": 22, "magnetic_order": "none"}, "notes_on_the_results": {"notes": ["The plasma frequency is 5.64 eV in the ab plane and 5.93 along c, with a root mean square of 5.74. On their own k-mesh, these sums have 0.30 states per eV and atom at the Fermi level.", "The resistivity times λ is 12.0 × 10⁻¹⁶ Ω m² in the ab plane and 10.3 along c, with a harmonic mean of 11.4.", "The remaining notes are on the crystal's structure and ground state.", "The crystal lies 22 meV per atom above another structure of this formula, one from Alexandria in space group I4/mmm too but with its atoms arranged differently."]}, "run_times": {"this_property": ["r²SCAN single point with band energies, 3 runs (4 atoms, 864 k-points): from 9 s (bands at 153 k-points) to 11 s (bands at 330 k-points) on 4 vCPUs (AMD EPYC), summing to 30 s.", "BoltzTraP2, band interpolation and Boltzmann transport, 2 runs (4 atoms, 3 bands): 8 s (153 irreducible k-points) and 8 s (330 irreducible k-points) on 4 vCPUs (Intel Xeon).", "Together these used 3.1 vCPU-minutes."]}}